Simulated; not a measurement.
{"formula": "CaSn2", "space_group": "Cmmm", "property": "Bader charges", "method": {"name": "r²SCAN, with Bader's analysis of the density", "program": "our DFT code", "known_error": "In our tests on over 100 crystals, our DFT code's and VASP's mean charges of an element differed by 0.01 e in the median, and by about 0.3 e at most, in perchlorates, where our DFT code's match a calculation with all the electrons."}, "notes": ["Sites are numbered by element in the order of the structure's list, and are given only where an element's atoms differ by 0.05 e or more.", "A Bader charge is not an oxidation state: in a salt it's usually smaller, and in an alloy it also counts how the atoms share the space.", "Our own script averages the atoms' charges, and gives any maximum of the density on a bond between two like atoms of a non-metal or metalloid to those atoms.", "Electrons between the atoms, as in an electride, count as an atom's unless the density has a maximum there.", "The values leave out spin–orbit coupling."], "values": {"mean_charges_e": {"Ca": 1.31, "Sn": -0.66}, "charges_of_unlike_sites_e": {"Sn1": -0.39, "Sn2": -0.56, "Sn3": -0.84}, "mean_basin_volumes_Å3": {"Ca": 14.8, "Sn": 33.2}}, "structure": {"cell": {"a": 4.746, "b": 14.443, "c": 4.737}, "sites": [["Ca", "4i", 0, 0.3471, 0], ["Sn", "2a", 0, 0, 0], ["Sn", "2c", 0.5, 0, 0.5], ["Sn", "4j", 0, 0.1734, 0.5]], "relaxed_in": "r²SCAN", "starting_structure": "a calculated one from the Alexandria database"}, "ground_state": {"method": "r²SCAN", "program": "our DFT code", "energy_above_hull_meV_per_atom": 100, "magnetic_order": "none"}, "notes_on_the_results": {"notes": ["The remaining notes are on the crystal's structure and ground state.", "The crystal lies 100 meV per atom above another structure of this formula, one built by analogy with a form of CaGe₂, in space group R-3m."]}, "run_times": {"this_property": ["Our DFT code, r²SCAN single point with Bader charges (6 atoms, 576 k-points): 44 s on 4 vCPUs (Intel Xeon)."]}}